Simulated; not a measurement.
{"formula": "MgMnB4", "space_group": "P6/mmm", "property": "plasma frequency and Fermi velocity", "method": {"name": "r²SCAN", "program": "The DFT code and BoltzTraP2 26.3.1", "known_error": "In our tests on 28 metals, its plasma frequencies missed the measured ones by 13% in the median and were mostly too high, most of all in the magnets Fe and FeSn, at 1.7 and 2.6 times the measured."}, "notes": ["BoltzTraP2 interpolated the bands from 2648 irreducible k-points. The sums over the Fermi surface are at 300 K, without spin–orbit coupling. The plasma frequency is Drude's, unscreened. All electrons are taken to have one mean free path λ, which isn't calculated. Correlations that make electrons heavier are left out.", "These are the figures of the magnetic order that is given, and can change much with that order.", "The remaining notes are on the crystal's structure and ground state.", "r²SCAN can give a metal moments that are too large, or that the real one lacks, and can choose the wrong order."], "caution": "The crystal's structure or ground state is in some doubt; see the notes after the results.", "structure": {"cell": {"a": 3.029, "c": 6.625}, "sites": [["Mg", "1a", 0, 0, 0], ["Mn", "1b", 0, 0, 0.5], ["B", "4h", "1/3", "2/3", 0.2665]], "relaxed_in": "r²SCAN", "starting_structure": "a calculated one from the Open Quantum Materials Database"}, "values": {"plasma_frequency_eV": 3.77, "rms_fermi_velocity_1e5_m_per_s": 4.19, "resistivity_times_mean_free_path_1e-16_ohm_m2": 17.5, "lowest_plasma_frequency_eV": 1.53, "highest_plasma_frequency_eV": 4.49, "resistivity_times_mean_free_path_along_best_axis_1e-16_ohm_m2": 12.6, "resistivity_times_mean_free_path_along_worst_axis_1e-16_ohm_m2": 77.7}, "ground_state": {"method": "r²SCAN", "program": "dft", "energy_above_hull_meV_per_atom": 46, "magnetic_order": "antiferromagnetic", "kind_of_order_is_decided_in_this_method": false}, "notes_on_the_results": {"notes": ["The plasma frequency is 4.49 eV in the ab plane and 1.53 along c, with a root mean square of 3.77. On their own k-mesh, these sums have 0.27 states per eV and atom at the Fermi level.", "The resistivity times λ is 12.6 × 10⁻¹⁶ Ω m² in the ab plane and 77.7 along c, with a harmonic mean of 17.5.", "The remaining notes are on the crystal's structure and ground state.", "The crystal lies 46 meV per atom above another structure of this formula, one from OQMD in space group Pbam.", "The magnetic order is undecided, since the lowest states are too close to rank with confidence."]}, "run_times": {"this_property": ["r²SCAN single point with band energies, 11 runs (12 atoms, 1,024 k-points, spin-polarised): from 10 s (bands at 81 k-points) to 53 s (bands at 882 k-points) on 16 vCPUs (Intel Xeon), summing to 3.9 min.", "BoltzTraP2, band interpolation and Boltzmann transport, 5 runs (12 atoms, 16 bands): from 6 s (81 irreducible k-points) to 78 s (2,648 irreducible k-points) on 4 vCPUs (AMD EPYC), summing to 2.0 min.", "Together these used 71 vCPU-minutes."]}}